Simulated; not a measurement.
{"formula": "Sc3Cu4Ge2Si2", "space_group": "Immm", "property": "electric field gradients and quadrupole couplings", "method": {"name": "r²SCAN", "program": "dft", "known_error": "In our tests on 74 crystals, 83 quadrupole couplings of various elements lay typically 10% from the measured ones, and within 25% four times in five, though small ones can be far off."}, "notes": ["The gradients are for atoms at rest. Vzz is the tensor's principal value of largest size. A coupling is the size of eQVzz/h, for the isotope's tabulated quadrupole moment Q (Stone, IAEA, INDC(NDS)-0833, 2021). A site's number counts its element's sites in the structure's order."], "caution": "Some of these results are doubtful; see the notes after them.", "structure": {"cell": {"a": 3.954, "b": 6.444, "c": 13.167}, "sites": [["Sc", "2a", 0, 0, 0], ["Sc", "4j", 0.5, 0, 0.3726], ["Cu", "8l", 0, 0.3061, 0.3232], ["Ge", "4h", 0, 0.1948, 0.5], ["Si", "4i", 0, 0, 0.2166]], "relaxed_in": "r²SCAN", "starting_structure": "a calculated one from the Open Quantum Materials Database"}, "values": {"sites": {"Sc1": {"Vzz_1e21_V_per_m2": 1.29, "asymmetry": 0.21, "isotope": "45Sc", "quadrupole_coupling_size_MHz": 6.87, "highest_NQR_line_MHz": 1.47}, "Sc2": {"Vzz_1e21_V_per_m2": 1.73, "asymmetry": 0.47, "isotope": "45Sc", "quadrupole_coupling_size_MHz": 9.18, "highest_NQR_line_MHz": 1.92}, "Cu": {"Vzz_1e21_V_per_m2": -1.63, "asymmetry": 0.52, "Vzz_axis": "at 56° to its shortest bond (to Si)", "isotope": "63Cu", "quadrupole_coupling_size_MHz": 8.67, "highest_NQR_line_MHz": 4.53}, "Ge": {"Vzz_1e21_V_per_m2": 7.58, "asymmetry": 0.39, "isotope": "73Ge", "quadrupole_coupling_size_MHz": 35.9, "highest_NQR_line_MHz": 5.91}, "Si": {"Vzz_1e21_V_per_m2": 2.48, "asymmetry": 0.37}}}, "ground_state": {"method": "r²SCAN", "program": "dft", "energy_above_hull_meV_per_atom": 0, "magnetic_order": "none"}, "notes_on_the_results": {"notes": ["By Löwdin's projections, Cu's d orbitals hold 9.69 electrons, and dxy + dx²−y² − (dxz + dyz)/2 − dz² is +0.02, with z along the axis of Vzz. These counts move charge from anions to cations, so they compare only between sites with like neighbours, and to about 0.03 electron. A positive imbalance makes Vzz more positive, but uneven p orbitals, which aren't counted, often outweigh it.", "At Sc1, Sc2, Ge and Si, a coarser mesh of k-points may change the gradient by up to a quarter, or by 0.04 × 10²¹ V/m² where it is small."]}, "run_times": {"this_property": ["r²SCAN single point with electric field gradients (11 atoms, 1,080 k-points): 15 s on 16 vCPUs (AMD EPYC).", "r²SCAN single point with electric field gradients (11 atoms, 540 k-points): 31 s on 4 vCPUs (AMD EPYC).", "r²SCAN single point (11 atoms, 540 k-points): 43 s on 4 vCPUs (AMD EPYC).", "Together these used 8.9 vCPU-minutes."]}}